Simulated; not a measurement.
{"formula": "C16H12Ag2N8", "space_group": "P-1", "property": "one free layer's structure and bands, and the energy to peel it off the crystal", "method": {"name": "r²SCAN+rVV10, with HSE06 for the gap that is marked so", "program": "dft", "known_error": "In our tests its exfoliation energies lay within the wide scatter of measurements for three crystals and 35% under the one measurement for a fourth, the gaps of 11 monolayers were on average a fifth narrower than tunnelling spectra give on a substrate (which itself narrows them), and the ionisation energies of three dichalcogenides were within 0.15 eV of the usual values on a substrate, so that with the narrow gaps their affinities came out 0.4 to 0.6 eV too large, while wide-gap BN's ionisation energy was 1.5 eV too small. Those tests were all without HSE06."}, "notes": ["Energies are for each Å² that the layer has in the crystal.", "Here k is in the reciprocal vectors of the layer's cell.", "The layer's values leave out spin–orbit coupling.", "The shortest contact between the crystal's layers is H–H.", "The layer was relaxed with about 14 Å of vacuum between its images, keeping its symmetry, and wasn't tested for distortions or unstable vibrations.", "The space group and the ground state are the bulk crystal's, as are the sizes of the errors in the later notes, though their warnings about the method hold for the layer too.", "The remaining notes are on the crystal's structure and ground state.", "The gap in r²SCAN+rVV10 is typically 20 to 30% too narrow, by our tests."], "caution": "Some of these results are doubtful; see the notes after them.", "structure": {"free_layer": {"layer_group_in_its_standard_setting": "p-1", "cell": {"a": 8.145, "b": 14.694, "gamma": 120.47}, "columns": ["element", "x", "y", "height_Å"], "atoms": [["Ag", 0.4892, 0.2472, -0.305], ["Ag", 0.5108, 0.7528, 0.305], ["C", 0.0573, 0.1441, -1.465], ["C", 0.7839, 0.6832, -1.346], ["C", 0.8606, 0.0944, -1.259], ["C", 0.8044, 0.4897, -1.236], ["C", 0.7496, 0.984, -1.234], ["C", 0.7762, 0.1556, -1.049], ["C", 0.6351, 0.5875, -0.634], ["C", 0.6447, 0.495, -0.584], ["C", 0.3553, 0.505, 0.584], ["C", 0.3649, 0.4125, 0.634], ["C", 0.2238, 0.8444, 1.049], ["C", 0.2504, 0.0159, 1.234], ["C", 0.1956, 0.5103, 1.236], ["C", 0.1394, 0.9056, 1.259], ["C", 0.2161, 0.3168, 1.346], ["C", 0.9427, 0.8559, 1.465], ["N", 0.2211, 0.1863, -1.631], ["N", 0.6573, 0.8924, -1.219], ["N", 0.7073, 0.2071, -0.87], ["N", 0.4905, 0.5911, -0.046], ["N", 0.5094, 0.4089, 0.046], ["N", 0.2927, 0.7929, 0.87], ["N", 0.3427, 0.1076, 1.219], ["N", 0.7789, 0.8137, 1.631], ["H", 0.8033, 0.6639, -2.366], ["H", 0.7922, 0.4894, -2.325], ["H", 0.7451, 0.744, -1.382], ["H", 0.9421, 0.5579, -0.973], ["H", 0.8021, 0.4176, -0.943], ["H", 0.9219, 0.7158, -0.848], ["H", 0.0781, 0.2842, 0.848], ["H", 0.1979, 0.5824, 0.943], ["H", 0.0579, 0.4421, 0.973], ["H", 0.2549, 0.256, 1.382], ["H", 0.2078, 0.5106, 2.325], ["H", 0.1967, 0.3361, 2.366]], "relaxed_in": "r²SCAN+rVV10"}, "bulk_crystal": {"cell": {"a": 7.077, "b": 8.074, "c": 8.192, "alpha": 88.59, "beta": 71.57, "gamma": 72.58}, "sites": [["Ag", "2i", 0.0347, 0.3822, 0.2099], ["C", "2i", 0.1969, 0.8168, 0.4811], ["C", "2i", 0.2298, 0.9724, 0.0146], ["C", "2i", 0.2762, 0.6655, 0.0066], ["C", "2i", 0.3437, 0.805, 0.9361], ["C", "2i", 0.3556, 0.6498, 0.4893], ["C", "2i", 0.3613, 0.2597, 0.7294], ["C", "2i", 0.434, 0.3876, 0.6122], ["C", "2i", 0.4814, 0.2183, 0.2117], ["N", "2i", 0.1338, 0.1115, 0.0794], ["N", "2i", 0.2147, 0.5534, 0.0705], ["N", "2i", 0.2934, 0.5376, 0.6007], ["N", "2i", 0.335, 0.2348, 0.3336], ["H", "2i", 0.0402, 0.803, 0.5249], ["H", "2i", 0.1986, 0.92, 0.5646], ["H", "2i", 0.1909, 0.2992, 0.7783], ["H", "2i", 0.2287, 0.8607, 0.351], ["H", "2i", 0.4183, 0.2487, 0.8399], ["H", "2i", 0.4193, 0.1307, 0.661]], "relaxed_in": "r²SCAN+rVV10", "starting_structure": "a measured one from the Crystallography Open Database"}}, "values": {"exfoliation_energy_meV_per_Å2": null, "layer_band_gap_eV": null, "layer_spacing_in_the_crystal_Å": 3.92, "shortest_contact_between_layers_Å": 2.61}, "ground_state": {"method": "r²SCAN+rVV10", "program": "dft", "energy_above_hull_meV_per_atom": 315, "magnetic_order": "none"}, "notes_on_the_results": {"notes": ["The state of the free layer is in doubt, since its cell was still changing at our limit on its steps. So the relaxed layer's figures are unreliable, and none is given as a value. Its structure is given as its runs left it.", "The layer changes its shape when it's freed, with atoms moving by up to 1.5 Å.", "The layer's gap comes out indirect, with its valence top at k = (0, 0.5) and its conduction bottom at k = (0.5, 0), but by under 0.1 eV, too little for the method to settle.", "In HSE06, by the DFT code, at the same positions and without spin–orbit coupling, the layer's gap is 3.24 eV, direct or nearly so. The crystal's gap in HSE06 is 3.58 eV."]}, "run_times": {"this_property": ["r²SCAN+rVV10 single point, 15 runs (38 atoms): from 10 s to 17 s (both of those: 63 k-points) on 16 vCPUs (AMD EPYC), summing to 3.3 min.", "r²SCAN+rVV10 relaxation in a fixed cell, 15 runs (38 atoms): from 22 s (9 k-points, cell with vacuum, 8 steps) to 1.8 min (9 k-points, cell with vacuum, 23 steps) on 16 vCPUs (AMD EPYC), summing to 15 min.", "r²SCAN+rVV10 single point with band energies, 2 runs (38 atoms, 6 k-points, cell with vacuum): 38 s (bands at 43 k-points) and 40 s (bands at 47 k-points) on 16 vCPUs (AMD EPYC).", "HSE06 single point with band energies, 2 runs (38 atoms): 26 s (36 k-points, bands at 1 k-point) and 45 s (4 k-points, bands at 2 k-points, cell with vacuum) on 32 vCPUs (AMD EPYC).", "Together these used 5.9 vCPU-hours."]}}